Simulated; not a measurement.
{"formula": "Mg14NiSn", "space_group": "Amm2", "property": "Mössbauer parameters", "of": {"nucleus": "119Sn"}, "method": {"name": "r²SCAN", "program": "dft", "known_error": "In our tests its isomer shifts missed 27 measured ones by 0.12 mm/s on average, and its splittings were typically a quarter off, and too large for tin(II)."}, "notes": ["The parameters are for atoms at rest. Velocities are for the γ ray of 23.87 keV. The splitting has the sign of eQVzz, for the excited level's tabulated quadrupole moment Q of −132 mb (Stone, IAEA, INDC(NDS)-0833, 2021).", "The isomer shift is against CaSnO₃ or SnO₂, from the density at the nucleus by a straight line that is fitted to the measured shifts of 27 sites. How well it ranks similar crystals hasn't been tested.", "Spin–orbit coupling is left out, which can move the gradients at and beside Sn. In our tests it moved some heavy elements' by next to nothing, and Bi's in Bi₂Se₃ by over half."], "caution": "The crystal's structure or ground state is in some doubt; see the notes after the results.", "values": {"sites": {"Sn": {"isomer_shift_mm_per_s": 2.19, "quadrupole_splitting_mm_per_s": -0.5, "Vzz_1e21_V_per_m2": 5.94, "asymmetry": 0.22, "Vzz_axis": "along b (towards a neighbouring Ni)"}}}, "structure": {"cell": {"a": 10, "b": 6.315, "c": 10.775}, "sites": [["Mg", "2a", 0, 0, 0], ["Mg", "2a", 0, 0, 0.4986], ["Mg", "4c", 0.2463, 0, 0.6696], ["Mg", "4c", 0.2582, 0, 0.1653], ["Mg", "4d", 0, 0.2476, 0.2525], ["Mg", "4e", 0.5, 0.2516, 0.7408], ["Mg", "8f", 0.2668, 0.2389, 0.9215], ["Ni", "2b", 0.5, 0, 0.013], ["Sn", "2b", 0.5, 0, 0.5014]], "relaxed_in": "r²SCAN", "starting_structure": "a calculated one from the Alexandria database"}, "ground_state": {"method": "r²SCAN", "program": "dft", "energy_above_hull_meV_per_atom": 83, "magnetic_order": "none"}, "notes_on_the_results": {"notes": ["At Sn, a coarser mesh of k-points changes the quadrupole splitting by 0.05 mm/s.", "By Löwdin's projections, Sn's valence shell holds 1.83 s and 4.10 p electrons, of which the p orbital along the axis of Vzz holds 1.28 electrons, and the two across it 1.41 each on average. These counts move charge from anions to cations, so they compare only between sites with like neighbours, and to about 0.03 electron. In our tests an imbalance of under 0.2 electron followed the gradient poorly. In a few test crystals an s electron was worth about +3.6 mm/s of shift, and a p electron −0.4.", "The remaining notes are on the crystal's structure and ground state.", "Another structure of this formula, one from the Materials Project in space group P-6m2, lies 6 meV per atom below the crystal."]}, "run_times": {"this_property": ["r²SCAN single point with electric field gradients, 2 runs (16 atoms): 24 s (288 k-points) and 56 s (600 k-points) on 16 vCPUs (Intel Xeon).", "r²SCAN single point (16 atoms, 640 k-points): 68 s on 16 vCPUs (Intel Xeon).", "Together these used 39 vCPU-minutes."]}}